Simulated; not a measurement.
{"formula": "Ba7H12I2", "space_group": "P-6", "property": "orbital make-up of the electronic states", "method": {"name": "r²SCAN, with Löwdin's projections of the states", "program": "our DFT code", "known_error": "In our tests on 61 crystals, our DFT code and VASP agreed within 0.05 eV on a centre and 1 point on a share nine times in ten, but another choice of orbitals often changes a share by 10 to 60% of itself, and typically moves a centre by 0.1 eV, or by 0.3 for an early metal's d and 0.7 for a metal's p."}, "notes": ["Our DFT code projects the states on free atoms' orbitals, made orthogonal by Löwdin's method, and our own script averages over energy, so counts and shares are approximate.", "A shell's centre is the mean energy of the middle 80% of its filled states, over all its element's atoms, and its marks are the means around their 10% and 90% points. Its count includes its share of the bonds, so a formally empty shell has one too.", "Energies are from the valence-band top, and states are counted down to −12 eV, or −17 for Ba 5p and I 5p. A shell may have gaps between its marks, so its centre is a mean and needn't be a level. Weight in a distant band can pull a mark far out, and the centre too.", "The shares of the highest filled and the lowest empty state are means over any states that are degenerate with them. Those within 0.3 eV can differ, since a flatter band nearby can outweigh that state.", "The rest of the states lies in shells that aren't named, such as most elements' outer s, or in no orbital, as between the atoms. Most metals' empty p shells aren't projected on, so their neighbours' counts and shares take in part of that weight.", "The empty d shell of Ba is projected on for the shares, and not for the counts.", "The d shell of Ba is wide enough to take in part of the neighbours' states, so its weight in the filled states can be too high.", "These states are calculated without spin–orbit coupling, which would split Ba 5p and I 5p.", "The remaining notes are on the crystal's structure and ground state.", "The gap in r²SCAN is typically 20 to 30% too narrow, by our tests."], "structure": {"cell": {"a": 10.816, "c": 4.413}, "sites": [["Ba", "1a", 0, 0, 0], ["Ba", "3j", 0.4015, 0.0897, 0], ["Ba", "3k", 0.0998, 0.7149, 0.5], ["H", "3j", 0.1278, 0.2731, 0], ["H", "3j", 0.4237, 0.3582, 0], ["H", "3k", 0.0538, 0.441, 0.5], ["H", "3k", 0.2096, 0.0958, 0.5], ["I", "1c", "1/3", "2/3", 0], ["I", "1f", "2/3", "1/3", 0.5]], "relaxed_in": "r²SCAN", "starting_structure": "a calculated one from the Alexandria database"}, "values": {"filled_shells": {"Ba 5p": {"electrons_per_atom": 6.0, "centre_eV": -11.71, "lower_mark_eV": -12.1, "upper_mark_eV": -11.4}, "H 1s": {"electrons_per_atom": 1.7, "centre_eV": -0.91, "lower_mark_eV": -1.8, "upper_mark_eV": -0.4}, "I 5p": {"electrons_per_atom": 5.7, "centre_eV": -2.26, "lower_mark_eV": -2.9, "upper_mark_eV": -1.1}}, "shares_within_0.3_eV_of_the_valence_band_top_percent": {"H 1s": 67, "Ba 5d": 16, "I 5p": 10, "the rest": 7}, "shares_within_0.3_eV_of_the_conduction_band_bottom_percent": {"Ba 5d": 87, "H 1s": 2, "I 5p": 1, "the rest": 10}, "shares_of_the_highest_filled_state_percent": {"H 1s": 66, "I 5p": 14, "Ba 5d": 12, "the rest": 8}, "shares_of_the_lowest_empty_state_percent": {"Ba 5d": 91, "H 1s": 1, "the rest": 8}}, "ground_state": {"method": "r²SCAN", "program": "our DFT code", "energy_above_hull_meV_per_atom": 5, "magnetic_order": "none"}, "notes_on_the_results": {"notes": ["The highest energy at which Ba 5p holds most of the states is −11.20 eV, and the next band begins 8.05 eV above that."]}, "run_times": {"this_property": ["Our DFT code, r²SCAN single point with density of states, 2 runs (21 atoms, 54 k-points, 468-point k-mesh for the density of states): 67 to 95 s each on 16 vCPUs (Intel Xeon).", "Of these, the runs added for the analysis of the shells (methods run: r²SCAN) used 18 vCPU-minutes.", "Of these, the runs added for the analysis of the band edges (methods run: r²SCAN) used 25 vCPU-minutes.", "A calculation may also rest on runs that weren't added for it."]}}